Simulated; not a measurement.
{"formula": "BaRuRhAs2", "space_group": "I-4m2", "property": "Mössbauer parameters", "of": {"nucleus": "99Ru"}, "method": {"name": "r²SCAN", "program": "dft", "known_error": "In our tests its isomer shifts missed 11 measured ones by 0.06 mm/s on average, of a range of 1.9."}, "notes": ["The parameters are for atoms at rest. Velocities are for the γ ray of 89.4 keV. The coupling is eQVzz, for the excited level's tabulated quadrupole moment Q of +231 mb (Stone, IAEA, INDC(NDS)-0833, 2021).", "The isomer shift is against Ru metal, from the density at the nucleus by a straight line that is fitted to the measured shifts of 11 sites. Four of those are complex ions, which we calculated in salts of our own choice. We haven't compared this nucleus's calculated couplings with measured ones."], "values": {"sites": {"Ru": {"isomer_shift_mm_per_s": -0.52, "quadrupole_coupling_mm_per_s": 0.05, "Vzz_1e21_V_per_m2": 0.59, "asymmetry": 0, "Vzz_axis": "along c"}}}, "structure": {"cell": {"a": 4.1, "c": 12.796}, "sites": [["Ba", "2a", 0, 0, 0], ["Ru", "2c", 0, 0.5, 0.25], ["Rh", "2d", 0, 0.5, 0.75], ["As", "4e", 0, 0, 0.3516]], "relaxed_in": "r²SCAN", "starting_structure": "a calculated one from the Open Quantum Materials Database"}, "ground_state": {"method": "r²SCAN", "program": "dft", "energy_above_hull_meV_per_atom": 0, "magnetic_order": "none"}, "notes_on_the_results": {"notes": ["By Löwdin's projections, Ru's d orbitals hold 7.46 electrons, and dxy + dx²−y² − (dxz + dyz)/2 − dz² is −0.25, with z along the axis of Vzz. These counts move charge from anions to cations, so they compare only between sites with like neighbours, and to about 0.03 electron. A positive imbalance makes Vzz more positive, but uneven p orbitals, which aren't counted, often outweigh it."]}, "run_times": {"this_property": ["r²SCAN single point with electric field gradients, 2 runs (5 atoms): 30 s (1,728 k-points) and 48 s (4,000 k-points) on 4 vCPUs (AMD EPYC).", "r²SCAN single point (5 atoms, 800 k-points): 22 s on 4 vCPUs (AMD EPYC).", "Together these used 6.7 vCPU-minutes."]}}